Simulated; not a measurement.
{"formula": "ZnNi2O3(O2)", "space_group": "Pmmn", "property": "orbital make-up of the electronic states", "method": {"name": "r²SCAN+U+rVV10 (U = 2.4 eV on Ni), with Löwdin's projections of the states", "program": "our DFT code", "known_error": "In our tests on eleven compounds of Cr to Ni, VASP's U, which acts on other orbitals than our DFT code's, gave the d states 1 to 9 points more of the valence edge, in one made the lowest empty state another band's, and moved the d states' centre up by up to 0.4 eV and the anion's p down by up to 0.6 in the five where those were compared, while another choice of orbitals often changes a share by 10 to 60% of itself."}, "notes": ["Our DFT code projects the states on free atoms' orbitals, made orthogonal by Löwdin's method, and our own script averages over energy, so counts and shares are approximate.", "A shell's centre is the mean energy of the middle 80% of its filled states, over all its element's atoms, and its marks are the means around their 10% and 90% points. Its count includes its share of the bonds, so a formally empty shell has one too.", "What a shell has below the lowest energy that is counted, as in the 2s bands of N, O and F, is left out, so its count can be short.", "In our tests against measurement (in arXiv:1505.05245 and arXiv:2007.11150), r²SCAN put the d states of Zn and Cd 1.6 to 3.2 eV too high.", "Energies are from the Fermi level, and states are counted down to −12 eV, or −17 for Zn 3d. A shell may have gaps between its marks, so its centre is a mean and needn't be a level. Weight in a distant band can pull a mark far out, and the centre too.", "The U lowers the filled states of the shell that it acts on and raises the empty ones, so these figures depend on its size.", "Densities of states are of both spins, and are converged to about 5%, except beside narrow peaks and in dips. Those at the Fermi level are averaged over about 0.1 eV, so beside a steep edge they take in its tail.", "The rest of the states lies in shells that aren't named, such as most elements' outer s, or in no orbital, as between the atoms. Most metals' empty p shells aren't projected on, so their neighbours' counts and shares take in part of that weight.", "The remaining notes are on the crystal's structure and ground state.", "r²SCAN+U+rVV10 can choose the wrong magnetic order, or give one to a crystal that really has none."], "caution": "The crystal's structure or ground state is in some doubt; see the notes after the results.", "structure": {"origin_choice": 2, "cell": {"a": 3.778, "b": 10.46, "c": 5.573}, "sites": [["Zn", "2a", 0.25, 0.25, 0.2717], ["Ni", "4e", 0.25, 0.5974, 0.9827], ["O", "2b", 0.25, 0.75, 0.788], ["O", "4e", 0.25, 0.0793, 0.0831], ["O", "4e", 0.25, 0.6869, 0.2949]], "relaxed_in": "r²SCAN+U+rVV10 (U = 2.4 eV on Ni)", "starting_structure": "a calculated one from the Alexandria database"}, "values": {"filled_shells": {"Zn 3d": {"electrons_per_atom": 9.9, "centre_eV": -6.03, "lower_mark_eV": -7.1, "upper_mark_eV": -4.1}, "Ni 3d": {"electrons_per_atom": 8.1, "centre_eV": -3.57, "lower_mark_eV": -6.2, "upper_mark_eV": -1.6}, "O 2p": {"electrons_per_atom": 4.8, "centre_eV": -4.24, "lower_mark_eV": -7.5, "upper_mark_eV": -1.2}}, "states_at_the_fermi_level_per_eV_per_atom": 0.14, "mean_states_per_eV_per_atom_in_ranges_from_the_fermi_level": {"−1.5 to 0 eV": 0.4, "−0.3 to 0 eV": 0.13, "0 to 0.3 eV": 0.19, "0 to 1.5 eV": 0.17}, "shares_at_the_fermi_level_percent": {"O 2p": 62, "Ni 3d": 33, "Zn 3d": 1, "the rest": 4}, "states_at_the_fermi_level_per_eV_per_atom_of_its_element": {"Zn 3d": 0.015, "Ni 3d": 0.19, "O 2p": 0.14}}, "ground_state": {"method": "r²SCAN+U+rVV10", "program": "our DFT code", "energy_above_hull_meV_per_atom": 325, "magnetic_order": "antiferromagnetic", "kind_of_order_is_decided_in_this_method": false}, "notes_on_the_results": {"notes": ["Within 1.5 eV of the Fermi level the density of states, per eV and atom and averaged over about 0.1 eV, is highest (0.94) at −1.10 eV. Within 1.5 eV of the Fermi level it is lowest (0.015) at the upper end of that range.", "The remaining notes are on the crystal's structure and ground state.", "The magnetic order is undecided, since the lowest states are too close to rank with confidence.", "The electrons with a U may settle in several states, and this is the lowest that a search found in this cell.", "The crystal's O₂ or O₃ groups have unpaired electrons, which r²SCAN+U+rVV10 spreads into a band. The superoxides of K, Rb and Cs are really insulators (Kováčik et al., 2012, arXiv:1206.1423), and this crystal may well be one too."]}, "run_times": {"this_property": ["Our DFT code, r²SCAN+U+rVV10 single point with density of states (32 atoms, 144 k-points, 714-point k-mesh for the density of states, spin-polarised): 3.2 min on 16 vCPUs (AMD EPYC)."]}}